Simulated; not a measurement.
{"formula": "BiNbO4", "space_group": "C2/c", "property": "elastic stiffness", "method": {"name": "r²SCAN, from the stresses under strains of about 1% with the atoms relaxed, at 0 K", "program": "dft", "known_error": "In our tests of r²SCAN on semiconductors and insulators without moments, the bulk modulus was typically 6% from the measured one (167 crystals), and the shear modulus 4%, mostly too high (57)."}, "notes": ["The constants are the independent ones, in Voigt's notation, with x along a and y in the plane of a and b.", "The first three moduli are a polycrystal's, as Hill's means of Reuss's and Voigt's bounds, and they give the sound speeds and the Debye temperature. The hydrostatic bulk modulus is a single crystal's, in the limit of zero pressure. The minimum conductivity is Cahill's estimate of what vibrations alone would carry in the same solid fully disordered, at high temperature, and isn't the crystal's.", "An elastically stable crystal can still have unstable vibrations.", "The values leave out spin–orbit coupling.", "The remaining notes are on the crystal's structure and ground state.", "With spin–orbit coupling a gap in r²SCAN is usually too narrow, so it needn't be nearer the real one than the gap without."], "caution": "The crystal's structure or ground state is in some doubt; see the notes after the results.", "structure": {"cell": {"a": 7.176, "b": 11.265, "c": 5.112, "beta": 130.09}, "sites": [["Bi", "4e", 0, 0.134, 0.25], ["Nb", "4e", 0, 0.6002, 0.25], ["O", "8f", 0.1527, 0.2927, 0.6609], ["O", "8f", 0.2323, 0.4678, 0.1996]], "relaxed_in": "r²SCAN", "starting_structure": "a calculated one from the Alexandria database"}, "values": {"bulk_modulus_GPa": 138, "shear_modulus_GPa": 50.5, "young_modulus_GPa": 135, "poisson_ratio": 0.34, "elastically_stable": true, "elastic_constants_GPa": {"C11": 234, "C12": 71.5, "C13": 124, "C22": 194, "C23": 105, "C33": 264, "C44": 54.0, "C55": 44.5, "C66": 45.8, "C15": 26.2, "C25": 12.5, "C35": -19.2, "C46": -11.6}, "density_g_per_cm3": 7.69, "hydrostatic_bulk_modulus_GPa": 133, "bulk_modulus_bounds_GPa": [133, 144], "shear_modulus_bounds_GPa": [46.0, 54.9], "universal_anisotropy_index": 1.0, "bulk_over_shear_modulus": 2.74, "young_moduli_along_x_y_z_GPa": [147, 142, 142], "linear_compressibilities_along_x_y_z_per_TPa": [3.06, 3.87, 0.62], "longitudinal_sound_speed_km_per_s": 5.17, "transverse_sound_speed_km_per_s": 2.56, "mean_sound_speed_km_per_s": 2.88, "debye_temperature_K": 362, "minimum_lattice_thermal_conductivity_W_per_m_K": 1.0}, "measured": ["Measured on BiNbO4 (phase not stated): density 7.297 g/cm³ (from XRD lattice parameters)."], "ground_state": {"method": "r²SCAN", "program": "dft", "energy_above_hull_meV_per_atom": 18, "magnetic_order": "none"}, "notes_on_the_results": {"notes": ["The remaining notes are on the crystal's structure and ground state.", "The crystal lies 18 meV per atom above another structure of this formula, a measured one (COD 1532718) in space group Pnna.", "Without spin–orbit coupling, a wide gap in r²SCAN of an oxide of Bi is typically within about 10% of the measured edge of absorption."]}, "run_times": {"this_property": ["r²SCAN relaxation in a fixed cell for the elastic constants, 9 runs (12 atoms, 128 k-points): from 10 s (1 step) to 23 s (7 steps) on 16 vCPUs (AMD EPYC), summing to 2.4 min."]}}